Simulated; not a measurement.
{"formula": "EuTe", "space_group": "Fm-3m", "property": "relaxed structure and ground state", "method": {"name": "optB86b-vdW", "program": "VASP 6.6.1", "in_general": "The crystal is relaxed with density functional theory in VASP, a plane-wave PAW code, using optB86b-vdW, a nonlocal van der Waals functional, with spin. DFT starts from a learned potential's guess (PET-MAD or PET-OMat) where that lies near the starting structure, and from the starting structure too where the guess goes far. A few collinear magnetic orders are tried wherever a moment survives, and the relaxation keeps the starting symmetry unless such an order lowers it. All this is at 0 K, for perfectly ordered crystals, without zero-point energy, spin–orbit coupling or a Hubbard U. VASP gives the energies, forces and stresses, and our own optimiser moves the atoms and the cell, with the stress corrected for the finite cutoff.", "caveats": ["The ground state's runs didn't search the filling of the open d or f shell, so a state of lower energy, perhaps with a gap, may have been missed."]}, "caution": "Some of these results are doubtful; see the notes after them.", "structure": {"cell": {"a": 6.455}, "sites": [["Eu", "4a", 0, 0, 0], ["Te", "4b", 0.5, 0.5, 0.5]], "relaxed_in": "optB86b-vdW", "starting_structure": "a measured one from the Crystallography Open Database", "before_relaxation": {"space_group": "Fm-3m", "cell": {"a": 6.572}, "sites": [["Eu", "4a", 0, 0, 0], ["Te", "4b", 0.5, 0.5, 0.5]]}}, "values": {"volume_Å3_per_atom": 33.63, "density_g_per_cm3": 6.9, "formation_energy_eV_per_atom": -1.728, "band_gap_eV": 0.0, "magnetic_order": "ferromagnetic", "net_spin_moment_μB_per_formula_unit": 6.99, "largest_atomic_spin_moment_μB": 6.82}, "measured": ["Measured at an unlisted temperature: a = 6.572 Å (Klemm and Senff, Zeitschrift für anorganische und allgemeine Chemie, 1939; COD 1010578). Cells that old were often given in kX units, and so may be 0.2% too short. The relaxed volume is 5.2% smaller."], "notes_on_the_results": {"notes": ["Relaxed EuTe: space group Fm-3m, 2 atoms in the primitive cell, 33.63 Å³ per atom, 6.90 g/cm³", "Neighbours: Eu has 6 Te at 3.23 Å [EuTe₆ octahedron]. Te has 6 Eu at 3.23 Å.", "Formation energy: −1.728 eV per atom, from bcc Eu (space group Im-3m, antiferromagnetic in optB86b-vdW) and trigonal Te (space group P3_121).", "Magnetism: ferromagnetic, with a net moment of 6.99 μB per formula unit (μ₀M = 1.211 T). The pairs that Te bridges at over 140° are Eu–Te–Eu at 6.46 Å (180°). The moments within atomic spheres, whose radii are about 0.4 of each atom's shortest bond and so grow with it, are Eu 6.82, Te −0.06 μB.", "This is the lowest state found from five collinear starts. On the structure relaxed from parallel spins, rougher runs with fewer k-points give the states these energies in meV per Eu, by the share of Eu–Eu pairs that are opposed: parallel, 0; 1/4 at 4.56 Å and half at 6.45 Å, +10.1; 2/3 at 4.56 Å and none at 6.45 Å, +19.0; half at 4.56 Å and all at 6.45 Å, +19.4. With each relaxed and with the full k-points, the best other state of short period lies 18.6 meV per Eu higher. An order that turns over less often, as with two layers up and two down, or unevenly, as with one spin in four, lies closer to parallel spins, at +10.4 meV per Eu with the full k-points, but isn't counted as the best other state. The list leaves out further states, from +23 up.", "Band gap (optB86b-vdW): none, as the valence and conduction bands overlap, by at least 0.27 eV. The density of states at the Fermi level, averaged over about 0.1 eV, is 0.41 per eV per atom. Its spin polarisation is 82%, in favour of the majority spin. It isn't a half-metal: the minority spin has a gap of 1.47 eV, but the Fermi level lies 0.14 eV above it. But optB86b-vdW puts europium's filled 4f states too high, which often closes a gap, and makes what is said of the two spins unreliable. The electrons here nearly fill whole bands, so the real crystal may well be a semiconductor."], "on_the_method": {"caveats": ["The density of states at the Fermi level, averaged over about 0.1 eV, is 0.41 per eV per atom. Its spin polarisation is 82%, in favour of the majority spin. It isn't a half-metal: the minority spin has a gap of 1.47 eV, but the Fermi level lies 0.14 eV above it. But optB86b-vdW puts europium's filled 4f states too high, which often closes a gap, and makes what is said of the two spins unreliable."]}}, "run_times": {"this_calculation": ["VASP, optB86b-vdW single point, 9 runs (spin-polarised): from 25 s (2 atoms, 4×4×4 k-mesh, light settings) to 4.0 min (8 atoms, 256 k-points, light settings) on 16 vCPUs, summing to 15 min.", "The learned potential PET-OMat, finite-difference Hessian to precondition DFT's relaxation, 3 runs: from 8 s to 9 s (both of those: 2 atoms) on 4 vCPUs (AMD EPYC), summing to 25 s.", "VASP, optB86b-vdW relaxation, 3 runs (spin-polarised, 3 steps): from 2.4 min (2 atoms, 9×9×9 k-mesh) to 6.8 min (4 atoms, 864 k-points) on 16 vCPUs (AMD EPYC), summing to 12 min.", "VASP, optB86b-vdW single point with band energies (2 atoms, 12×12×12 k-mesh, bands at 77 k-points, spin-polarised): 70 s on 16 vCPUs (AMD EPYC).", "Together these used 7.4 vCPU-hours."]}}